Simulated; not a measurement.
{"material": "amorphous Nd₂O₃ on 4H-SiC", "family": "amorphous insulators on GaN and silicon carbide", "design": {"channel": "4H-SiC", "host": "Nd", "guest": null, "share": 0.5, "nitrogen": 0}, "what": "one periodic stack of amorphous Nd₂O₃ and 4H-SiC(0001), with two interfaces", "formula": "Nd34C120H24O63Si120", "method": "Quenched from the melt with the learned potential PET-MAD, and partly relaxed in r²SCAN (our DFT code) with the channel's inner planes held. The barriers use this stack's line-up, HSE06 edges for the channel, and dielectric-dependent PBE0 edges for the vibrating glass. The channel is two mirrored halves, whose backs are capped with hydrogen and face each other across a gap.", "check_against_measurements": {"summary": "Barriers for holes were compared with 18 photoemission values from three groups, mostly of simple oxides on GaN. A change of insulator within one group's values was 0.63 eV off, against 1.03 eV for predicting no change, but among the metal oxides alone it was hardly better than predicting no change. Barriers for electrons failed the same check (1.6 eV off, no better than no change), and oxynitrides, the interface's own dipole and the other properties are unchecked.", "properties": {"barrier for holes": {"bar": "missed, with an error in a change of 0.63 eV, where 0.5 was allowed and predicting no change gives 1.03", "least_change_taken_as_resolved": "0.65 eV"}}, "failed": {"barrier for electrons": "an error in a change of 1.63 eV, against a bar of 0.50 and 1.60 for predicting no change"}}, "known_limit": "Against 12 measured cases on GaN and SiC, ten of this method's conduction edges were within about 0.8 eV, as often high as low. MgO's was about 3 eV too low, and that of an oxide of Al and Ti 1.5 eV too high. So a change in the barrier for electrons between insulators was no better than predicting none. Where our DFT code holds a lanthanide's 4f shell in the core, it uses pslibrary's PAW files with an added f projector. That projector was set by agreement with VASP, so a repeat in VASP isn't wholly independent.", "caveats": ["The learned potential treated Nd as La. DFT has Nd with its 4f shell in the core, so the edges leave out any 4f levels.", "By our own rule, a cell is partly crystallised if its cations' strongest Bragg peak is over half a perfect crystal's. Glassy ones have 0.15 to 0.4 of it, and some lie between.", "The hybrid's gaps of these glasses can miss those of real films by about 2 eV either way. Silica's is 9.9 eV against a measured 8.9 (Afanas'ev and Stesmans, 2000), and MgO's barriers on GaN are 2.3 eV for holes and 0.1 for electrons, against a measured 1.2 and 2.8 (Supardan and colleagues, 2019)."], "caution": "Some of these results are doubtful; see the notes after them.", "quench_ps": 13.8, "partly_crystallised": false, "strongest_bragg_peak_of_the_cations": 0.496, "barriers_ev": {"electrons": -0.621, "holes": 2.437}, "r2scan_gap_at_one_k_point_ev": 1.673, "largest_force_left_ev_angstrom": 0.174, "structure_from_learned_potential": {"lattice_angstrom": [[9.228, 5.328, 0.0], [-9.228, 5.328, 0.0], [0.0, 0.0, 46.346]], "sites_fractional": [["Si", 0.0013, 0.507, 0.5915], ["Si", 0.1752, 0.8355, 0.5898], ["Si", 0.0123, 0.9998, 0.5922], ["Si", 0.1709, 0.3286, 0.5917], ["Si", 0.3281, 0.6587, 0.5915], ["Si", 0.3459, 0.1651, 0.5894], ["Si", 0.4958, 0.4954, 0.5905], ["Si", 0.6617, 0.8255, 0.593], ["Si", 0.5008, 0.9946, 0.5927], ["Si", 0.671, 0.3406, 0.5913], ["Si", 0.8368, 0.6698, 0.5908], ["Si", 0.8359, 0.1695, 0.5938], ["C", 0.1681, 0.666, 0.5769], ["C", 0.3403, 0.9983, 0.5763], ["C", 0.1738, 0.1651, 0.5777], ["C", 0.3314, 0.4963, 0.5771], ["C", 0.4988, 0.8283, 0.5785], ["C", 0.5048, 0.3355, 0.5765], ["C", 0.6663, 0.6645, 0.5781], ["C", 0.8363, 0.9985, 0.5812], ["C", 0.6683, 0.1672, 0.5796], ["C", 0.8359, 0.5033, 0.5771], ["C", 0.0048, 0.8336, 0.5774], ["C", 0.0027, 0.3349, 0.5796], ["Si", 0.1668, 0.6663, 0.5367], ["Si", 0.3348, 0.9996, 0.5364], ["Si", 0.1677, 0.1663, 0.537], ["Si", 0.3326, 0.4993, 0.5368], ["Si", 0.4996, 0.8324, 0.5375], ["Si", 0.501, 0.3339, 0.5365], ["Si", 0.6663, 0.6664, 0.5372], ["Si", 0.8337, 0.9997, 0.5383], ["Si", 0.6668, 0.1667, 0.5378], ["Si", 0.8337, 0.5006, 0.5368], ["Si", 0.0007, 0.8336, 0.5369], ["Si", 0.0002, 0.3336, 0.5378], ["C", 0.1667, 0.5, 0.5235], ["C", 0.3333, 0.8333, 0.5235], ["C", 0.1667, 1.0, 0.5235], ["C", 0.3333, 0.3333, 0.5235], ["C", 0.5, 0.6667, 0.5235], ["C", 0.5, 0.1667, 0.5235], ["C", 0.6667, 0.5, 0.5235], ["C", 0.8333, 0.8333, 0.5235], ["C", 0.6667, 1.0, 0.5235], ["C", 0.8333, 0.3333, 0.5235], ["C", 0.0, 0.6667, 0.5235], ["C", 0.0, 0.1667, 0.5235], ["Si", 0.1667, 0.5, 0.4826], ["Si", 0.3333, 0.8333, 0.4826], ["Si", 0.1667, 1.0, 0.4826], ["Si", 0.3333, 0.3333, 0.4826], ["Si", 0.5, 0.6667, 0.4826], ["Si", 0.5, 0.1667, 0.4826], ["Si", 0.6667, 0.5, 0.4826], ["Si", 0.8333, 0.8333, 0.4826], ["Si", 0.6667, 1.0, 0.4826], ["Si", 0.8333, 0.3333, 0.4826], ["Si", 0.0, 0.6667, 0.4826], ["Si", 0.0, 0.1667, 0.4826], ["C", 0.1667, 0.6667, 0.469], ["C", 0.3333, 0.0, 0.469], ["C", 0.1667, 0.1667, 0.469], ["C", 0.3333, 0.5, 0.469], ["C", 0.5, 0.8333, 0.469], ["C", 0.5, 0.3333, 0.469], ["C", 0.6667, 0.6667, 0.469], ["C", 0.8333, 0.0, 0.469], ["C", 0.6667, 0.1667, 0.469], ["C", 0.8333, 0.5, 0.469], ["C", 0.0, 0.8333, 0.469], ["C", 0.0, 0.3333, 0.469], ["Si", 0.1667, 0.6667, 0.4283], ["Si", 0.3333, 0.0, 0.4283], ["Si", 0.1667, 0.1667, 0.4283], ["Si", 0.3333, 0.5, 0.4283], ["Si", 0.5, 0.8333, 0.4283], ["Si", 0.5, 0.3333, 0.4283], ["Si", 0.6667, 0.6667, 0.4283], ["Si", 0.8333, 0.0, 0.4283], ["Si", 0.6667, 0.1667, 0.4283], ["Si", 0.8333, 0.5, 0.4283], ["Si", 0.0, 0.8333, 0.4283], ["Si", 0.0, 0.3333, 0.4283], ["C", 1.0, 0.5, 0.4149], ["C", 0.1667, 0.8333, 0.4149], ["C", 0.0, 0.0, 0.4149], ["C", 0.1667, 0.3333, 0.4149], ["C", 0.3333, 0.6667, 0.4149], ["C", 0.3333, 0.1667, 0.4149], ["C", 0.5, 0.5, 0.4149], ["C", 0.6667, 0.8333, 0.4149], ["C", 0.5, 1.0, 0.4149], ["C", 0.6667, 0.3333, 0.4149], ["C", 0.8333, 0.6667, 0.4149], ["C", 0.8333, 0.1667, 0.4149], ["Si", 1.0, 0.5, 0.374], ["Si", 0.1667, 0.8333, 0.374], ["Si", 0.0, 0.0, 0.374], ["Si", 0.1667, 0.3333, 0.374], ["Si", 0.3333, 0.6667, 0.374], ["Si", 0.3333, 0.1667, 0.374], ["Si", 0.5, 0.5, 0.374], ["Si", 0.6667, 0.8333, 0.374], ["Si", 0.5, 1.0, 0.374], ["Si", 0.6667, 0.3333, 0.374], ["Si", 0.8333, 0.6667, 0.374], ["Si", 0.8333, 0.1667, 0.374], ["C", 0.1667, 0.6667, 0.3604], ["C", 0.3333, 0.0, 0.3604], ["C", 0.1667, 0.1667, 0.3604], ["C", 0.3333, 0.5, 0.3604], ["C", 0.5, 0.8333, 0.3604], ["C", 0.5, 0.3333, 0.3604], ["C", 0.6667, 0.6667, 0.3604], ["C", 0.8333, 0.0, 0.3604], ["C", 0.6667, 0.1667, 0.3604], ["C", 0.8333, 0.5, 0.3604], ["C", 0.0, 0.8333, 0.3604], ["C", 0.0, 0.3333, 0.3604], ["H", 0.1667, 0.6667, 0.3373], ["H", 0.3333, 0.0, 0.3373], ["H", 0.1667, 0.1667, 0.3373], ["H", 0.3333, 0.5, 0.3373], ["H", 0.5, 0.8333, 0.3373], ["H", 0.5, 0.3333, 0.3373], ["H", 0.6667, 0.6667, 0.3373], ["H", 0.8333, 0.0, 0.3373], ["H", 0.6667, 0.1667, 0.3373], ["H", 0.8333, 0.5, 0.3373], ["H", 0.0, 0.8333, 0.3373], ["H", 0.0, 0.3333, 0.3373], ["Si", 0.9979, 0.5, 0.9996], ["Si", 0.168, 0.8385, 0.9991], ["Si", 0.0037, 0.0018, 0.9998], ["Si", 0.166, 0.334, 0.0049], ["Si", 0.3282, 0.6657, 0.9992], ["Si", 0.3358, 0.1739, 0.0006], ["Si", 0.4948, 0.5013, 0.0011], ["Si", 0.6664, 0.8341, 0.9982], ["Si", 0.5017, 0.0057, 0.998], ["Si", 0.6654, 0.3397, 0.9998], ["Si", 0.8325, 0.6679, 0.9978], ["Si", 0.8371, 0.1668, 0.9986], ["C", 0.1646, 0.6685, 0.0131], ["C", 0.3353, 0.0044, 0.0131], ["C", 0.1669, 0.1675, 0.0149], ["C", 0.331, 0.5033, 0.0151], ["C", 0.4986, 0.8348, 0.012], ["C", 0.5004, 0.3377, 0.0147], ["C", 0.6662, 0.6682, 0.0127], ["C", 0.8339, 0.0, 0.0128], ["C", 0.6697, 0.1708, 0.0121], ["C", 0.8336, 0.5032, 0.0133], ["C", 0.9992, 0.8336, 0.0131], ["C", 0.9978, 0.3339, 0.0141], ["Si", 0.1663, 0.6673, 0.0539], ["Si", 0.3339, 0.0006, 0.0538], ["Si", 0.1666, 0.1665, 0.0551], ["Si", 0.3329, 0.5007, 0.0552], ["Si", 0.4998, 0.8337, 0.0534], ["Si", 0.5004, 0.334, 0.0547], ["Si", 0.6672, 0.6673, 0.0537], ["Si", 0.833, 0.9996, 0.0537], ["Si", 0.6672, 0.1672, 0.0535], ["Si", 0.8335, 0.501, 0.0539], ["Si", 0.9995, 0.8328, 0.0538], ["Si", 0.9994, 0.3333, 0.0547], ["C", 0.1667, 0.5, 0.0678], ["C", 0.3333, 0.8333, 0.0678], ["C", 0.1667, 1.0, 0.0678], ["C", 0.3333, 0.3333, 0.0678], ["C", 0.5, 0.6667, 0.0678], ["C", 0.5, 0.1667, 0.0678], ["C", 0.6667, 0.5, 0.0678], ["C", 0.8333, 0.8333, 0.0678], ["C", 0.6667, 1.0, 0.0678], ["C", 0.8333, 0.3333, 0.0678], ["C", 0.0, 0.6667, 0.0678], ["C", 0.0, 0.1667, 0.0678], ["Si", 0.1667, 0.5, 0.1087], ["Si", 0.3333, 0.8333, 0.1087], ["Si", 0.1667, 1.0, 0.1087], ["Si", 0.3333, 0.3333, 0.1087], ["Si", 0.5, 0.6667, 0.1087], ["Si", 0.5, 0.1667, 0.1087], ["Si", 0.6667, 0.5, 0.1087], ["Si", 0.8333, 0.8333, 0.1087], ["Si", 0.6667, 1.0, 0.1087], ["Si", 0.8333, 0.3333, 0.1087], ["Si", 0.0, 0.6667, 0.1087], ["Si", 0.0, 0.1667, 0.1087], ["C", 0.1667, 0.6667, 0.1223], ["C", 0.3333, 0.0, 0.1223], ["C", 0.1667, 0.1667, 0.1223], ["C", 0.3333, 0.5, 0.1223], ["C", 0.5, 0.8333, 0.1223], ["C", 0.5, 0.3333, 0.1223], ["C", 0.6667, 0.6667, 0.1223], ["C", 0.8333, 0.0, 0.1223], ["C", 0.6667, 0.1667, 0.1223], ["C", 0.8333, 0.5, 0.1223], ["C", 0.0, 0.8333, 0.1223], ["C", 0.0, 0.3333, 0.1223], ["Si", 0.1667, 0.6667, 0.163], ["Si", 0.3333, 0.0, 0.163], ["Si", 0.1667, 0.1667, 0.163], ["Si", 0.3333, 0.5, 0.163], ["Si", 0.5, 0.8333, 0.163], ["Si", 0.5, 0.3333, 0.163], ["Si", 0.6667, 0.6667, 0.163], ["Si", 0.8333, 0.0, 0.163], ["Si", 0.6667, 0.1667, 0.163], ["Si", 0.8333, 0.5, 0.163], ["Si", 0.0, 0.8333, 0.163], ["Si", 0.0, 0.3333, 0.163], ["C", 1.0, 0.5, 0.1765], ["C", 0.1667, 0.8333, 0.1765], ["C", 0.0, 0.0, 0.1765], ["C", 0.1667, 0.3333, 0.1765], ["C", 0.3333, 0.6667, 0.1765], ["C", 0.3333, 0.1667, 0.1765], ["C", 0.5, 0.5, 0.1765], ["C", 0.6667, 0.8333, 0.1765], ["C", 0.5, 1.0, 0.1765], ["C", 0.6667, 0.3333, 0.1765], ["C", 0.8333, 0.6667, 0.1765], ["C", 0.8333, 0.1667, 0.1765], ["Si", 1.0, 0.5, 0.2173], ["Si", 0.1667, 0.8333, 0.2173], ["Si", 0.0, 0.0, 0.2173], ["Si", 0.1667, 0.3333, 0.2173], ["Si", 0.3333, 0.6667, 0.2173], ["Si", 0.3333, 0.1667, 0.2173], ["Si", 0.5, 0.5, 0.2173], ["Si", 0.6667, 0.8333, 0.2173], ["Si", 0.5, 1.0, 0.2173], ["Si", 0.6667, 0.3333, 0.2173], ["Si", 0.8333, 0.6667, 0.2173], ["Si", 0.8333, 0.1667, 0.2173], ["C", 0.1667, 0.6667, 0.2309], ["C", 0.3333, 0.0, 0.2309], ["C", 0.1667, 0.1667, 0.2309], ["C", 0.3333, 0.5, 0.2309], ["C", 0.5, 0.8333, 0.2309], ["C", 0.5, 0.3333, 0.2309], ["C", 0.6667, 0.6667, 0.2309], ["C", 0.8333, 0.0, 0.2309], ["C", 0.6667, 0.1667, 0.2309], ["C", 0.8333, 0.5, 0.2309], ["C", 0.0, 0.8333, 0.2309], ["C", 0.0, 0.3333, 0.2309], ["H", 0.1667, 0.6667, 0.254], ["H", 0.3333, 0.0, 0.254], ["H", 0.1667, 0.1667, 0.254], ["H", 0.3333, 0.5, 0.254], ["H", 0.5, 0.8333, 0.254], ["H", 0.5, 0.3333, 0.254], ["H", 0.6667, 0.6667, 0.254], ["H", 0.8333, 0.0, 0.254], ["H", 0.6667, 0.1667, 0.254], ["H", 0.8333, 0.5, 0.254], ["H", 0.0, 0.8333, 0.254], ["H", 0.0, 0.3333, 0.254], ["Nd", 0.5689, 0.3274, 0.735], ["O", 0.8569, 0.1714, 0.9634], ["O", 0.6804, 0.1972, 0.7477], ["O", 0.6678, 0.9975, 0.6843], ["O", 0.0559, 0.1796, 0.6895], ["O", 0.4973, 0.2593, 0.9091], ["O", 0.8457, 0.9568, 0.7424], ["Nd", 0.0935, 0.0194, 0.7253], ["O", 0.0233, 0.012, 0.9652], ["O", 0.6492, 0.7862, 0.8886], ["Nd", 0.4762, 0.8289, 0.9318], ["Nd", 0.5247, 0.3008, 0.8623], ["Nd", 0.1591, 0.4356, 0.7973], ["O", 0.8103, 0.7281, 0.8076], ["O", 0.8686, 0.3526, 0.6913], ["O", 0.5147, 0.3097, 0.6846], ["O", 0.1707, 0.8467, 0.9642], ["Nd", 0.2827, 0.1406, 0.7973], ["O", 0.3748, 0.5083, 0.9077], ["Nd", 0.6292, 0.1831, 0.6581], ["O", 0.678, 0.0053, 0.8048], ["Nd", 0.8461, 0.9745, 0.6561], ["O", 0.4402, 0.83, 0.847], ["O", 0.0009, 0.8617, 0.9057], ["O", 0.5094, 0.6196, 0.6909], ["Nd", 0.4441, 0.7704, 0.6628], ["Nd", 0.1284, 0.2031, 0.8606], ["O", 0.504, 0.5286, 0.7496], ["Nd", 0.2603, 0.1837, 0.6587], ["O", 0.6691, 0.8372, 0.9628], ["Nd", 0.7281, 0.2449, 0.7977], ["Nd", 0.4283, 0.8339, 0.7941], ["O", 0.0857, 0.1871, 0.8046], ["O", 0.1724, 0.3127, 0.627], ["O", 0.334, 0.192, 0.9663], ["O", 0.5075, 0.0134, 0.9628], ["O", 0.9461, 0.4513, 0.8058], ["Nd", 0.2529, 0.8755, 0.8615], ["O", 0.841, 0.6814, 0.6261], ["Nd", 0.833, 0.7435, 0.8663], ["O", 0.2759, 0.9133, 0.8088], ["O", 0.8976, 0.9955, 0.8502], ["Nd", 0.1751, 0.4009, 0.9377], ["O", 0.7099, 0.2421, 0.85], ["Nd", 0.0597, 0.4012, 0.6564], ["Nd", 0.8695, 0.975, 0.9288], ["O", 0.8379, 0.1776, 0.6299], ["O", 0.0705, 0.3647, 0.7441], ["O", 0.36, 0.3503, 0.8288], ["Nd", 0.6431, 0.5404, 0.6576], ["O", 0.5045, 0.9828, 0.6282], ["O", 0.5443, 0.2985, 0.7896], ["O", 0.3094, 0.6386, 0.6265], ["O", 0.6946, 0.052, 0.9093], ["Nd", 0.6815, 0.9962, 0.8611], ["O", 0.2804, 0.1007, 0.8572], ["O", 0.4788, 0.4832, 0.6255], ["O", 0.6596, 0.3533, 0.965], ["O", 0.0762, 0.9398, 0.7729], ["O", 0.3146, 0.6493, 0.9641], ["O", 0.003, 0.4205, 0.9086], ["O", 0.6796, 0.3629, 0.6265], ["Nd", 0.3037, 0.4406, 0.7206], ["O", 0.6467, 0.8093, 0.6289], ["O", 0.4688, 0.4977, 0.9668], ["O", 0.278, 0.8303, 0.9086], ["O", 0.1873, 0.6584, 0.7689], ["Nd", 0.4155, 0.5955, 0.8622], ["O", 0.1921, 0.8444, 0.6245], ["Nd", 0.5959, 0.4974, 0.9301], ["Nd", 0.7532, 0.2662, 0.9313], ["O", 0.999, 0.5273, 0.6267], ["O", 0.1854, 0.964, 0.6856], ["Nd", 0.0284, 0.7179, 0.796], ["Nd", 0.8368, 0.1554, 0.721], ["Nd", 0.5676, 0.5305, 0.8013], ["O", 0.4077, 0.6206, 0.8058], ["O", 0.0357, 0.0006, 0.6277], ["Nd", 0.8802, 0.9687, 0.7958], ["O", 0.6084, 0.546, 0.8528], ["O", 0.8043, 0.5264, 0.8972], ["O", 0.1507, 0.437, 0.849], ["O", 0.8049, 0.5615, 0.738], ["Nd", 0.246, 0.0532, 0.9289], ["Nd", 0.0389, 0.7551, 0.6582], ["Nd", 0.7107, 0.7176, 0.7258], ["O", 0.8296, 0.6632, 0.9624], ["Nd", 0.9431, 0.4546, 0.8625], ["O", 0.9943, 0.4858, 0.9647], ["Nd", 0.0183, 0.6668, 0.9305], ["Nd", 0.0214, 0.5394, 0.7289], ["O", 0.1073, 0.18, 0.9113], ["O", 0.8494, 0.7849, 0.6843], ["O", 0.3778, 0.1627, 0.6237], ["O", 0.0249, 0.6963, 0.8471], ["O", 0.302, 0.2252, 0.7406], ["O", 0.1994, 0.586, 0.6929]]}, "structure_after_r2scan": {"lattice_angstrom": [[9.228, 5.328, 0.0], [-9.228, 5.328, 0.0], [0.0, 0.0, 46.346]], "sites_fractional": [["Si", 0.0001, 0.5067, 0.592], ["Si", 0.1725, 0.8356, 0.5902], ["Si", 0.0089, 0.9985, 0.5922], ["Si", 0.1706, 0.3276, 0.5927], ["Si", 0.3258, 0.658, 0.5914], ["Si", 0.3449, 0.1657, 0.5898], ["Si", 0.4957, 0.4967, 0.5904], ["Si", 0.6607, 0.8255, 0.5923], ["Si", 0.4984, 0.9931, 0.593], ["Si", 0.6689, 0.3389, 0.5916], ["Si", 0.8331, 0.6671, 0.5909], ["Si", 0.8345, 0.1683, 0.594], ["C", 0.1663, 0.6663, 0.5772], ["C", 0.3383, 0.998, 0.5767], ["C", 0.172, 0.1643, 0.5781], ["C", 0.33, 0.4955, 0.5774], ["C", 0.4972, 0.8276, 0.5786], ["C", 0.5038, 0.3356, 0.5767], ["C", 0.6654, 0.6648, 0.5778], ["C", 0.8348, 0.9984, 0.5811], ["C", 0.6668, 0.1661, 0.58], ["C", 0.8343, 0.5016, 0.5775], ["C", 0.0017, 0.8321, 0.5777], ["C", 0.0022, 0.3345, 0.5804], ["Si", 0.1664, 0.6664, 0.5369], ["Si", 0.3346, 0.9994, 0.5367], ["Si", 0.1677, 0.1663, 0.5372], ["Si", 0.3322, 0.4988, 0.537], ["Si", 0.4991, 0.8321, 0.5375], ["Si", 0.5009, 0.334, 0.5366], ["Si", 0.6663, 0.6663, 0.5371], ["Si", 0.8334, 0.9996, 0.5381], ["Si", 0.6665, 0.1664, 0.538], ["Si", 0.8335, 0.5004, 0.537], ["Si", 0.0002, 0.8331, 0.537], ["Si", 0.0005, 0.3338, 0.5381], ["C", 0.1667, 0.5, 0.5235], ["C", 0.3333, 0.8333, 0.5235], ["C", 0.1667, 1.0, 0.5235], ["C", 0.3333, 0.3333, 0.5235], ["C", 0.5, 0.6667, 0.5235], ["C", 0.5, 0.1667, 0.5235], ["C", 0.6667, 0.5, 0.5235], ["C", 0.8333, 0.8333, 0.5235], ["C", 0.6667, 1.0, 0.5235], ["C", 0.8333, 0.3333, 0.5235], ["C", 0.0, 0.6667, 0.5235], ["C", 0.0, 0.1667, 0.5235], ["Si", 0.1667, 0.5, 0.4826], ["Si", 0.3333, 0.8333, 0.4826], ["Si", 0.1667, 1.0, 0.4826], ["Si", 0.3333, 0.3333, 0.4826], ["Si", 0.5, 0.6667, 0.4826], ["Si", 0.5, 0.1667, 0.4826], ["Si", 0.6667, 0.5, 0.4826], ["Si", 0.8333, 0.8333, 0.4826], ["Si", 0.6667, 1.0, 0.4826], ["Si", 0.8333, 0.3333, 0.4826], ["Si", 0.0, 0.6667, 0.4826], ["Si", 0.0, 0.1667, 0.4826], ["C", 0.1667, 0.6667, 0.469], ["C", 0.3333, 0.0, 0.469], ["C", 0.1667, 0.1667, 0.469], ["C", 0.3333, 0.5, 0.469], ["C", 0.5, 0.8333, 0.469], ["C", 0.5, 0.3333, 0.469], ["C", 0.6667, 0.6667, 0.469], ["C", 0.8333, 0.0, 0.469], ["C", 0.6667, 0.1667, 0.469], ["C", 0.8333, 0.5, 0.469], ["C", 0.0, 0.8333, 0.469], ["C", 0.0, 0.3333, 0.469], ["Si", 0.1667, 0.6667, 0.4283], ["Si", 0.3333, 0.0, 0.4283], ["Si", 0.1667, 0.1667, 0.4283], ["Si", 0.3333, 0.5, 0.4283], ["Si", 0.5, 0.8333, 0.4283], ["Si", 0.5, 0.3333, 0.4283], ["Si", 0.6667, 0.6667, 0.4283], ["Si", 0.8333, 0.0, 0.4283], ["Si", 0.6667, 0.1667, 0.4283], ["Si", 0.8333, 0.5, 0.4283], ["Si", 0.0, 0.8333, 0.4283], ["Si", 0.0, 0.3333, 0.4283], ["C", 1.0, 0.5, 0.4149], ["C", 0.1667, 0.8333, 0.4149], ["C", 0.0, 0.0, 0.4149], ["C", 0.1667, 0.3333, 0.4149], ["C", 0.3333, 0.6667, 0.4149], ["C", 0.3333, 0.1667, 0.4149], ["C", 0.5, 0.5, 0.4149], ["C", 0.6667, 0.8333, 0.4149], ["C", 0.5, 1.0, 0.4149], ["C", 0.6667, 0.3333, 0.4149], ["C", 0.8333, 0.6667, 0.4149], ["C", 0.8333, 0.1667, 0.4149], ["Si", 1.0, 0.5, 0.374], ["Si", 0.1667, 0.8333, 0.374], ["Si", 0.0, 0.0, 0.374], ["Si", 0.1667, 0.3333, 0.374], ["Si", 0.3333, 0.6667, 0.374], ["Si", 0.3333, 0.1667, 0.374], ["Si", 0.5, 0.5, 0.374], ["Si", 0.6667, 0.8333, 0.374], ["Si", 0.5, 1.0, 0.374], ["Si", 0.6667, 0.3333, 0.374], ["Si", 0.8333, 0.6667, 0.374], ["Si", 0.8333, 0.1667, 0.374], ["C", 0.1667, 0.6667, 0.3604], ["C", 0.3333, 0.0, 0.3604], ["C", 0.1667, 0.1667, 0.3604], ["C", 0.3333, 0.5, 0.3604], ["C", 0.5, 0.8333, 0.3604], ["C", 0.5, 0.3333, 0.3604], ["C", 0.6667, 0.6667, 0.3604], ["C", 0.8333, 0.0, 0.3604], ["C", 0.6667, 0.1667, 0.3604], ["C", 0.8333, 0.5, 0.3604], ["C", 0.0, 0.8333, 0.3604], ["C", 0.0, 0.3333, 0.3604], ["H", 0.1667, 0.6667, 0.3373], ["H", 0.3333, 0.0, 0.3373], ["H", 0.1667, 0.1667, 0.3373], ["H", 0.3333, 0.5, 0.3373], ["H", 0.5, 0.8333, 0.3373], ["H", 0.5, 0.3333, 0.3373], ["H", 0.6667, 0.6667, 0.3373], ["H", 0.8333, 0.0, 0.3373], ["H", 0.6667, 0.1667, 0.3373], ["H", 0.8333, 0.5, 0.3373], ["H", 0.0, 0.8333, 0.3373], ["H", 0.0, 0.3333, 0.3373], ["Si", 0.9997, 0.5026, 0.9995], ["Si", 0.164, 0.836, 0.9984], ["Si", 0.0006, 0.9992, 0.9992], ["Si", 0.1669, 0.3328, 0.0095], ["Si", 0.3257, 0.6644, 0.9997], ["Si", 0.3367, 0.172, 0.9991], ["Si", 0.4954, 0.5012, 0.0005], ["Si", 0.6627, 0.8311, 0.9975], ["Si", 0.4992, 0.0005, 0.9969], ["Si", 0.6662, 0.3367, 0.0003], ["Si", 0.8294, 0.6651, 0.9981], ["Si", 0.8349, 0.1644, 0.9979], ["C", 0.1638, 0.6691, 0.0134], ["C", 0.3336, 0.0021, 0.012], ["C", 0.1666, 0.1654, 0.014], ["C", 0.331, 0.5017, 0.0151], ["C", 0.497, 0.8325, 0.0119], ["C", 0.5, 0.3361, 0.0139], ["C", 0.6649, 0.6674, 0.0127], ["C", 0.832, 0.9984, 0.0121], ["C", 0.6678, 0.1671, 0.0117], ["C", 0.8335, 0.5014, 0.0133], ["C", 0.9969, 0.8323, 0.0128], ["C", 0.9985, 0.333, 0.0131], ["Si", 0.1661, 0.6681, 0.0539], ["Si", 0.334, 0.0002, 0.0532], ["Si", 0.1667, 0.1653, 0.0553], ["Si", 0.3338, 0.5011, 0.0557], ["Si", 0.4994, 0.8336, 0.0532], ["Si", 0.5005, 0.3337, 0.0542], ["Si", 0.6671, 0.6671, 0.0536], ["Si", 0.8321, 0.9987, 0.0534], ["Si", 0.6664, 0.1658, 0.0533], ["Si", 0.8336, 0.5012, 0.0539], ["Si", 0.9986, 0.8323, 0.0536], ["Si", 0.9988, 0.3332, 0.0551], ["C", 0.1667, 0.5, 0.0678], ["C", 0.3333, 0.8333, 0.0678], ["C", 0.1667, 1.0, 0.0678], ["C", 0.3333, 0.3333, 0.0678], ["C", 0.5, 0.6667, 0.0678], ["C", 0.5, 0.1667, 0.0678], ["C", 0.6667, 0.5, 0.0678], ["C", 0.8333, 0.8333, 0.0678], ["C", 0.6667, 1.0, 0.0678], ["C", 0.8333, 0.3333, 0.0678], ["C", 0.0, 0.6667, 0.0678], ["C", 0.0, 0.1667, 0.0678], ["Si", 0.1667, 0.5, 0.1087], ["Si", 0.3333, 0.8333, 0.1087], ["Si", 0.1667, 1.0, 0.1087], ["Si", 0.3333, 0.3333, 0.1087], ["Si", 0.5, 0.6667, 0.1087], ["Si", 0.5, 0.1667, 0.1087], ["Si", 0.6667, 0.5, 0.1087], ["Si", 0.8333, 0.8333, 0.1087], ["Si", 0.6667, 1.0, 0.1087], ["Si", 0.8333, 0.3333, 0.1087], ["Si", 0.0, 0.6667, 0.1087], ["Si", 0.0, 0.1667, 0.1087], ["C", 0.1667, 0.6667, 0.1223], ["C", 0.3333, 0.0, 0.1223], ["C", 0.1667, 0.1667, 0.1223], ["C", 0.3333, 0.5, 0.1223], ["C", 0.5, 0.8333, 0.1223], ["C", 0.5, 0.3333, 0.1223], ["C", 0.6667, 0.6667, 0.1223], ["C", 0.8333, 0.0, 0.1223], ["C", 0.6667, 0.1667, 0.1223], ["C", 0.8333, 0.5, 0.1223], ["C", 0.0, 0.8333, 0.1223], ["C", 0.0, 0.3333, 0.1223], ["Si", 0.1667, 0.6667, 0.163], ["Si", 0.3333, 0.0, 0.163], ["Si", 0.1667, 0.1667, 0.163], ["Si", 0.3333, 0.5, 0.163], ["Si", 0.5, 0.8333, 0.163], ["Si", 0.5, 0.3333, 0.163], ["Si", 0.6667, 0.6667, 0.163], ["Si", 0.8333, 0.0, 0.163], ["Si", 0.6667, 0.1667, 0.163], ["Si", 0.8333, 0.5, 0.163], ["Si", 0.0, 0.8333, 0.163], ["Si", 0.0, 0.3333, 0.163], ["C", 1.0, 0.5, 0.1765], ["C", 0.1667, 0.8333, 0.1765], ["C", 0.0, 0.0, 0.1765], ["C", 0.1667, 0.3333, 0.1765], ["C", 0.3333, 0.6667, 0.1765], ["C", 0.3333, 0.1667, 0.1765], ["C", 0.5, 0.5, 0.1765], ["C", 0.6667, 0.8333, 0.1765], ["C", 0.5, 1.0, 0.1765], ["C", 0.6667, 0.3333, 0.1765], ["C", 0.8333, 0.6667, 0.1765], ["C", 0.8333, 0.1667, 0.1765], ["Si", 1.0, 0.5, 0.2173], ["Si", 0.1667, 0.8333, 0.2173], ["Si", 0.0, 0.0, 0.2173], ["Si", 0.1667, 0.3333, 0.2173], ["Si", 0.3333, 0.6667, 0.2173], ["Si", 0.3333, 0.1667, 0.2173], ["Si", 0.5, 0.5, 0.2173], ["Si", 0.6667, 0.8333, 0.2173], ["Si", 0.5, 1.0, 0.2173], ["Si", 0.6667, 0.3333, 0.2173], ["Si", 0.8333, 0.6667, 0.2173], ["Si", 0.8333, 0.1667, 0.2173], ["C", 0.1667, 0.6667, 0.2309], ["C", 0.3333, 0.0, 0.2309], ["C", 0.1667, 0.1667, 0.2309], ["C", 0.3333, 0.5, 0.2309], ["C", 0.5, 0.8333, 0.2309], ["C", 0.5, 0.3333, 0.2309], ["C", 0.6667, 0.6667, 0.2309], ["C", 0.8333, 0.0, 0.2309], ["C", 0.6667, 0.1667, 0.2309], ["C", 0.8333, 0.5, 0.2309], ["C", 0.0, 0.8333, 0.2309], ["C", 0.0, 0.3333, 0.2309], ["H", 0.1667, 0.6667, 0.254], ["H", 0.3333, 0.0, 0.254], ["H", 0.1667, 0.1667, 0.254], ["H", 0.3333, 0.5, 0.254], ["H", 0.5, 0.8333, 0.254], ["H", 0.5, 0.3333, 0.254], ["H", 0.6667, 0.6667, 0.254], ["H", 0.8333, 0.0, 0.254], ["H", 0.6667, 0.1667, 0.254], ["H", 0.8333, 0.5, 0.254], ["H", 0.0, 0.8333, 0.254], ["H", 0.0, 0.3333, 0.254], ["Nd", 0.5637, 0.3235, 0.7343], ["O", 0.8546, 0.1712, 0.9624], ["O", 0.7222, 0.2401, 0.7476], ["O", 0.6596, 0.9887, 0.6841], ["O", 0.0406, 0.1628, 0.6906], ["O", 0.4958, 0.239, 0.9108], ["O", 0.8156, 0.9349, 0.7423], ["Nd", 0.062, 0.9936, 0.7239], ["O", 0.02, 0.0121, 0.9643], ["O", 0.6062, 0.7498, 0.8843], ["Nd", 0.4486, 0.7894, 0.9305], ["Nd", 0.4888, 0.2633, 0.8633], ["Nd", 0.1139, 0.4019, 0.7983], ["O", 0.7678, 0.6926, 0.8059], ["O", 0.855, 0.328, 0.689], ["O", 0.509, 0.2915, 0.6846], ["O", 0.1554, 0.8382, 0.9633], ["Nd", 0.2473, 0.1145, 0.7912], ["O", 0.3163, 0.5341, 0.9083], ["Nd", 0.6293, 0.1773, 0.6577], ["O", 0.6345, 0.9705, 0.8018], ["Nd", 0.8384, 0.9665, 0.6559], ["O", 0.399, 0.7966, 0.8481], ["O", 0.9658, 0.8426, 0.9052], ["O", 0.4978, 0.6013, 0.6903], ["Nd", 0.4544, 0.7625, 0.6604], ["Nd", 0.0943, 0.164, 0.8594], ["O", 0.4896, 0.5015, 0.7496], ["Nd", 0.239, 0.1554, 0.6579], ["O", 0.6605, 0.832, 0.962], ["Nd", 0.692, 0.2151, 0.7974], ["Nd", 0.3825, 0.7958, 0.7984], ["O", 0.0498, 0.1547, 0.8023], ["O", 0.1708, 0.3077, 0.6283], ["O", 0.3355, 0.1882, 0.9646], ["O", 0.507, 0.0028, 0.9614], ["O", 0.9056, 0.4184, 0.807], ["Nd", 0.2138, 0.8482, 0.8633], ["O", 0.8303, 0.6737, 0.6266], ["Nd", 0.7929, 0.7091, 0.8667], ["O", 0.2432, 0.9001, 0.8106], ["O", 0.8614, 0.9629, 0.8481], ["Nd", 0.1217, 0.3853, 0.9353], ["O", 0.6743, 0.2118, 0.8502], ["Nd", 0.0493, 0.391, 0.656], ["Nd", 0.8555, 0.9618, 0.9295], ["O", 0.8362, 0.1732, 0.6304], ["O", 0.0581, 0.3395, 0.7457], ["O", 0.3203, 0.2876, 0.8288], ["Nd", 0.6335, 0.5211, 0.6576], ["O", 0.5019, 0.9788, 0.6286], ["O", 0.5151, 0.2692, 0.7868], ["O", 0.3041, 0.6373, 0.6265], ["O", 0.6737, 0.0129, 0.9076], ["Nd", 0.6486, 0.9606, 0.8601], ["O", 0.2515, 0.0727, 0.8715], ["O", 0.4822, 0.4926, 0.6254], ["O", 0.6639, 0.3459, 0.965], ["O", 0.0375, 0.9044, 0.7716], ["O", 0.3066, 0.6404, 0.9651], ["O", 0.9451, 0.3885, 0.909], ["O", 0.6766, 0.359, 0.627], ["Nd", 0.2791, 0.4133, 0.7216], ["O", 0.6459, 0.8109, 0.6285], ["O", 0.4718, 0.5045, 0.9664], ["O", 0.2506, 0.8153, 0.9096], ["O", 0.1475, 0.6305, 0.7718], ["Nd", 0.3816, 0.568, 0.8626], ["O", 0.1853, 0.8476, 0.6251], ["Nd", 0.5936, 0.4647, 0.9339], ["Nd", 0.7023, 0.2106, 0.9313], ["O", 0.9975, 0.5268, 0.6276], ["O", 0.1623, 0.9464, 0.6859], ["Nd", 0.9976, 0.6954, 0.7971], ["Nd", 0.8248, 0.1385, 0.72], ["Nd", 0.5268, 0.492, 0.8018], ["O", 0.3636, 0.5759, 0.8065], ["O", 0.028, 0.9979, 0.6281], ["Nd", 0.8447, 0.9355, 0.7944], ["O", 0.565, 0.5044, 0.8527], ["O", 0.7817, 0.5241, 0.8969], ["O", 0.1067, 0.3929, 0.8499], ["O", 0.7835, 0.5455, 0.7316], ["Nd", 0.2221, 0.036, 0.9286], ["Nd", 0.0244, 0.7427, 0.6569], ["Nd", 0.6887, 0.6976, 0.7244], ["O", 0.8206, 0.6536, 0.9625], ["Nd", 0.9058, 0.4256, 0.8622], ["O", 0.0009, 0.4929, 0.9645], ["Nd", 0.9927, 0.6537, 0.9308], ["Nd", 0.989, 0.4989, 0.7294], ["O", 0.0777, 0.1711, 0.9099], ["O", 0.8367, 0.7785, 0.6842], ["O", 0.3772, 0.1662, 0.624], ["O", 0.9913, 0.6694, 0.8473], ["O", 0.272, 0.1953, 0.7406], ["O", 0.1726, 0.5478, 0.6956]]}, "definitions": "The barrier for holes is the channel's valence edge less the insulator's, and that for electrons is the insulator's conduction edge less the channel's. By our own rule, the glass's valence edge passes over one filled level for every 20 anions, which in oxides usually puts it 0.2 to 0.7 eV under the highest, and with nitrogen can put it further. Its conduction edge passes over up to as many empty levels that are spread over fewer than ten atoms.", "notes_on_the_results": {"caveats": ["Half or more of this design's stacks partly crystallised, so its mean barriers aren't those of a wholly amorphous insulator."]}, "run_times": ["r²SCAN and HSE06 on the channel's crystal in our DFT code (8 atoms): 8 s on 16 vCPUs (Intel Xeon).", "melt, quench and vibrations of the glass with PET-MAD, 6 runs (95 atoms): 1,860 to 2,078 s each on 4 vCPUs (AMD EPYC).", "r²SCAN relaxation of the glass in our DFT code, 6 runs (95 atoms): 143 to 691 s each on 16 vCPUs (AMD EPYC, Intel Xeon).", "levels of the glass in our DFT code, once with HSE06 and twice with dielectric-dependent PBE0, 6 runs (95 atoms): 255 to 420 s each on 16 vCPUs (AMD EPYC, Intel Xeon).", "melt and quench of the insulator on the channel with PET-MAD, 10 runs (265 atoms): 585 to 1,486 s each on 16 vCPUs (AMD EPYC).", "r²SCAN relaxation of the stack in our DFT code, 10 runs (361 atoms): 249 to 399 s each on 16 vCPUs (AMD EPYC, Intel Xeon)."]}